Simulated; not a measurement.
{"defect": "a vacancy of Mo", "place": "3.1 Å into the monolayer MoS₂ from interface 2, monolayer MoS₂ over amorphous SiO₂", "stack": "amorphous SiO₂ on monolayer MoS₂", "series": ["the Mo vacancy in a stack of amorphous SiO₂ on monolayer MoS₂, by its depth at interface 2, monolayer MoS₂ over amorphous SiO₂"], "model": "The clean cell has 183 atoms and is 12.7 × 11.0 Å in the plane. It repeats 6 Å of monolayer MoS₂ and 16 Å of amorphous SiO₂, with no vacuum. The periodic stack alternates unstrained monolayer MoS₂ with amorphous SiO₂, whose outermost O atoms are 14 Å apart, across van der Waals gaps. The oxide's faces have 2.9 hydroxyl groups per nm². The oxide was melted and quenched alone, between flat walls, on the learned potential NEP89, and then annealed on the learned potential PET-MAD, while a restraint kept the film from polarising along the normal. This one was chosen from 8 that r²SCAN+rVV10 relaxed, by their energies, gaps, built-in fields and odd coordinations. r²SCAN+rVV10 aged it by keeping whichever of 84 local disturbances lowered it, and relaxed its atoms and its period. It is one model of many possible local structures.", "method": "Plane-wave PAW DFT in our DFT code, with waves that fade out about a cutoff of 510 eV and end at 561, the one k-point (¼, ¼, ¼) and 0.01 eV of Gaussian smearing. The meta-GGA r²SCAN and the screened hybrid HSE06 each relaxed all the atoms, at a fixed lattice. In this stack r²SCAN has rVV10 and HSE06 has D3(BJ), and the others have no dispersion. In the model that corrects for periodic images, the sheet has its bulk crystal's permittivities over one layer's spacing, and a further 0.6 Å of vacuum, with smoothed edges, parts it from the insulator on each side. That width was fitted to the far atoms' potentials in 58 charged states of such stacks with glasses, and in five with h-BN. The learned potential PET-MAD, which knows no charge, relaxed 66 starts near this site and proposed 23 forms. Rough neutral single points, and then the relaxed states' orbitals, suggested which charges could be stable with the Fermi level between about -0.2 and 2.4 eV on HSE06's scale below. No charge past ±4 was tried, nor past ±2 in a cell that differs from the clean one only by an O atom or an added H. r²SCAN relaxed the likeliest forms, and some that were built by rule, with the charge +4, +3, +2, +1, 0, −1, −2, −3 or −4. In each charge that it held, it also relaxed any new form among the lowest two that another learned potential found from those forms and 32 or more distortions. That search had two rounds, whose starts and forms are counted together, repeats included. The second had more and other distortions, and handed up to twice as many forms to r²SCAN. HSE06 relaxed the lowest of them and further starts, with the charge +2, +1, 0, −1, −2, −3 or −4. Each charge's lowest state was then solved again, in every functional, with a free spin and a search for lower electronic states. A charge counts only if it stays at the defect. Its periodic images are removed by this study's own solution of Komsa and Pasquarello's model, with a Gaussian charge and a fitted dipole between layers of calculated permittivity, lined up at the far atoms. As a check, HSE06 relaxed each state again in a cell of twice the area, without that search. A layer's band edges are calculated apart, in the same functional on a k-mesh, and lined up by the potential at its inner atoms. They are the bulk material's, and lack a thin layer's confinement, though a monolayer's are those of the lone sheet. A crystal's have r²SCAN's shift from spin–orbit coupling, which nothing else has, and a glass's lie in the tails of its bands. No energy has vibrations or temperature.", "known_errors": "Against 10 measured levels of dangling bonds at Si and SiC under SiO₂, HSE06 was 0.58 eV off on average (28% of the gap). That failed our check, as it did no better between like cases than predicting no change. On Si its +1/0 levels were on average 0.31 eV too low (28%), and its 0/−1 levels 0.13 eV too high (12%). On SiC those of a C adatom over a second-layer C, which may not be the measured centre, were 2.01 eV too high (62%). Against 46 measured levels of main-group defects in bulk crystals, placed in the middle of such stacks' channels, HSE06 gave a value for 43, and was 0.13 eV off on average (7% of the gap). That missed our marks, but beat predicting no change between like cases. Against 24 measured levels of transition metals placed likewise, HSE06 was 0.18 eV off on average (13% of the gap). That passed our check. Against 9 measured levels in insulators, which are less surely assigned, HSE06 gave a value for 7, and was 0.54 eV off on average (8% of the insulator's calculated gap), mostly too low. That missed our marks, but beat predicting no change between like cases. Against 36 measured valence offsets at insulators, HSE06 was 0.73 eV off on average (36% of their size), mostly too low. That missed our marks, but beat predicting no change between like cases. HSE06's isotropic hyperfine couplings were a median of 22% from 9 measured ones. That missed our marks, but beat predicting no change between like cases. This stack's HSE06 barrier for holes from MoS₂ into amorphous SiO₂, as a mean over its interfaces, is 1.17 eV (30%) under one laboratory's measurement. A 4×4 k-mesh moved r²SCAN's formation energies of seven defects by up to 0.03 eV (about 1%) in a stack on Si that is 12 Å wide, and a Si vacancy's by 0.18 eV (about 5%) in one of 11 Å. The search for forms had one round unless the method says two, and it can miss a lower one, above all in a glass. After one round, a harder search put some charge over 0.1 eV lower in r²SCAN in 18 of 70 random defects, by 0.55 eV on average (19% of those formation energies) and up to 1.3. After two, a third round did so in 8 of 50 others, by 0.47 eV on average (23% of those formation energies) and up to 1.0. A state with fewer than two unpaired electrons had our DFT code's light search for lower electronic states, and its standard one lowered none of 180 such states. In 139 defects, VASP's r²SCAN levels on the same structures differed by 0.02 eV on average (0.8% of the first layer's HSE06 gap).", "notes": ["In charge 0, −1 and −2 the atoms ended in different forms in HSE06 and r²SCAN, so part of their difference is one of structure.", "In HSE06's charge +1 and 0 the whole sheet has slid along the film, as only so small a cell allows. That is in its energy.", "In HSE06's charge +1 and 0 the atoms that have moved or rebonded reach nearly or right across the cell, so that form may need its own periodic images. ", "In r²SCAN charge +1 and 0 has another spin than in HSE06."], "conventions": "Edges, levels and orbitals count from each functional's own valence edge of monolayer MoS₂, where that layer comes nearest to the defect. A formation energy has the Fermi level there, and exchanges atoms with bcc Mo. A solid element has its r²SCAN structure, a dense k-mesh, and no spin unless it's Cr, Mn, Fe, Co or Ni. A hybrid's energy for a metal is a doubtful zero, as the program often warned there of an unstable state, and its search lowered Co and Ni by 0.1 to 0.3 eV an atom. Atoms keep their numbers in the clean stack. The near atoms' places count from the defect's centre, with z across the layers. Each is at its periodic image nearest that, so a bond may cross the cell's edge. An IAO charge is an atom's charge in our DFT code's intrinsic atomic orbitals. A distortion leaves out any shift of the whole sheet against the film.", "the_site_in_the_clean_stack_in_HSE06": {"atoms": [{"atom": "Mo20", "bonds_angstrom": ["S 2.382", "S 2.389", "S 2.390", "S 2.391", "S 2.392", "S 2.393"], "iao_charge": 0.41}], "distances_between_its_neighbours_angstrom": [3.07, 3.08, 3.08, 3.16, 3.16, 3.17]}, "band_edges_eV": {"HSE06": {"monolayer MoS₂": {"valence": 0.0, "conduction": 2.12}, "amorphous SiO₂": {"valence": -2.78, "conduction": 4.7}}, "HISS": {"monolayer MoS₂": {"valence": 0.0, "conduction": 2.14}, "amorphous SiO₂": {"valence": -3.41, "conduction": 5.14}}, "TASK": {"monolayer MoS₂": {"valence": 0.0, "conduction": 1.76}, "amorphous SiO₂": {"valence": -2.41, "conduction": 6.09}}, "r²SCAN": {"monolayer MoS₂": {"valence": 0.0, "conduction": 1.73}, "amorphous SiO₂": {"valence": -2.15, "conduction": 4.1}}}, "lowest held charges as the Fermi level rises through the gap of monolayer MoS₂": {"HSE06": ["+1", "0", "−1", "−2"], "HISS": ["+1", "0", "−1", "−2"], "TASK": ["0", "−1", "−2"], "r²SCAN": ["+1", "0", "−1", "−2"]}, "charge_transition_levels": [{"charges": "+1/0", "eV": {"HSE06": 0.25, "HISS": 0.22, "TASK": -0.1, "r²SCAN": 0.06}, "against monolayer MoS₂": {"in the gap": ["HSE06", "HISS", "r²SCAN"], "under the valence edge": ["TASK"]}, "in_HSE06": {"both_charges_can_be_the_lowest": true, "mass_weighted_distortion_angstrom_root_u": 3.1, "from the edges of monolayer MoS₂, eV": {"over_valence": 0.25, "under_conduction": 1.87}, "from the edges of amorphous SiO₂, eV": {"over_valence": 3.03, "under_conduction": 4.44}, "at the fixed atoms of charge +1": {"vertical_level_eV": 0.52, "relaxation_energy_eV": 0.27}, "at the fixed atoms of charge 0": {"vertical_level_eV": -0.01, "relaxation_energy_eV": 0.26}}}, {"charges": "0/−1", "eV": {"HSE06": 0.82, "HISS": 0.87, "TASK": 0.84, "r²SCAN": 0.69}, "against monolayer MoS₂": {"in the gap": ["HSE06", "HISS", "TASK", "r²SCAN"]}, "in_HSE06": {"both_charges_can_be_the_lowest": true, "mass_weighted_distortion_angstrom_root_u": 10.7, "note": "The two charges differ in their bonds, so the distortion and any relaxation energy include that rebonding, which may have a barrier.", "from the edges of monolayer MoS₂, eV": {"over_valence": 0.82, "under_conduction": 1.3}, "from the edges of amorphous SiO₂, eV": {"over_valence": 3.6, "under_conduction": 3.87}, "at the fixed atoms of charge 0": {"vertical_level_eV": 1.38}, "at the fixed atoms of charge −1": {"vertical_level_eV": 0.38, "relaxation_energy_eV": 0.44}}}, {"charges": "−1/−2", "eV": {"HSE06": 1.52, "HISS": 1.59, "TASK": 1.37, "r²SCAN": 1.23}, "against monolayer MoS₂": {"in the gap": ["HSE06", "HISS", "TASK", "r²SCAN"]}, "in_HSE06": {"both_charges_can_be_the_lowest": true, "mass_weighted_distortion_angstrom_root_u": 3.3, "from the edges of monolayer MoS₂, eV": {"over_valence": 1.52, "under_conduction": 0.6}, "from the edges of amorphous SiO₂, eV": {"over_valence": 4.3, "under_conduction": 3.17}, "at the fixed atoms of charge −1": {"vertical_level_eV": 1.65}, "at the fixed atoms of charge −2": {"vertical_level_eV": 1.29}, "eV in a cell of twice the area": 1.58}}], "U = E(q+1) + E(q−1) − 2E(q), in eV, by q": {"0": {"HSE06": 0.57, "HISS": 0.64, "TASK": 0.94, "r²SCAN": 0.63}, "−1": {"HSE06": 0.7, "HISS": 0.72, "TASK": 0.53, "r²SCAN": 0.54}}, "charge_states": [{"charge": "+1", "formation_energy_eV": {"HSE06": 7.56, "HISS": 7.61, "r²SCAN": 7.48}, "in_HSE06": {"net_spin_moment_mu_B": 3, "atoms": [{"atom": "S7", "bonds_angstrom": {"S8": 2.065, "Mo6": 2.386, "Mo17": 2.387}, "bond_angles_degrees": [64.2, 64.4, 90.1], "iao_charge": 0.09, "iao_charge_in_the_clean_stack": -0.17}, {"atom": "S22", "bonds_angstrom": {"Mo35": 2.333, "Mo32": 2.368}, "bond_angles_degrees": [82.9], "iao_charge": -0.31, "iao_charge_in_the_clean_stack": -0.21}, {"atom": "S8", "bonds_angstrom": {"S7": 2.065, "Mo6": 2.381, "Mo17": 2.386}, "bond_angles_degrees": [64.4, 64.4, 90.2], "iao_charge": 0.03, "iao_charge_in_the_clean_stack": -0.21}, {"atom": "S11", "bonds_angstrom": {"Mo23": 2.341, "Mo9": 2.365}, "bond_angles_degrees": [85.7], "iao_charge": -0.15, "iao_charge_in_the_clean_stack": -0.2}, {"atom": "S10", "bonds_angstrom": {"Mo23": 2.344, "Mo9": 2.365}, "bond_angles_degrees": [85.6], "iao_charge": -0.14, "iao_charge_in_the_clean_stack": -0.19}, {"atom": "S21", "bonds_angstrom": {"Mo35": 2.323, "Mo32": 2.377}, "bond_angles_degrees": [82.9], "iao_charge": -0.3, "iao_charge_in_the_clean_stack": -0.2}, {"atom": "Mo17", "bonds_angstrom": {"S39": 2.358, "S40": 2.361, "S8": 2.386, "S18": 2.386, "S7": 2.387, "S19": 2.391}, "iao_charge": 0.45, "iao_charge_in_the_clean_stack": 0.41}, {"atom": "Mo6", "bonds_angstrom": {"S28": 2.357, "S27": 2.359, "S8": 2.381, "S7": 2.386, "S3": 2.394, "S2": 2.394}, "iao_charge": 0.44, "iao_charge_in_the_clean_stack": 0.41}], "distances_across_the_defect_angstrom": {"S7–S8": 2.07, "S11–S10": 2.89, "S8–S11": 3.0, "S7–S10": 3.02, "S22–S8": 3.08, "S22–S21": 3.09}, "new_bonds_angstrom": {"S7–S8": 2.07}, "largest_move_of_a_host_atom_angstrom": {"within 5 Å": 1.07, "beyond": 1.33}, "hirshfeld_spins": {"Mo17": 0.56, "Mo6": 0.53, "S10": 0.46, "S11": 0.45}, "hyperfine_couplings_MHz": [{"atom": "S10", "isotope": "S-33", "isotropic": 5.7, "principal_values": [-11.0, -10.8, 38.9]}, {"atom": "S11", "isotope": "S-33", "isotropic": 6.2, "principal_values": [-10.2, -10.1, 38.7]}, {"atom": "Mo17", "isotope": "Mo-95", "isotropic": 16.2, "principal_values": [7.3, 15.6, 25.7]}, {"atom": "Mo6", "isotope": "Mo-95", "isotropic": 15.7, "principal_values": [6.3, 16.1, 24.8]}], "localised_orbitals": [{"eV": -1.35, "spin": "up", "filling": 1.0, "share_on_the_near_atoms": 0.7, "largest_shares": {"S10": 0.22, "S11": 0.21, "S7": 0.06, "S8": 0.05}}, {"eV": -0.6, "spin": "up", "filling": 1.0, "share_on_the_near_atoms": 0.8, "largest_shares": {"S22": 0.34, "S21": 0.33}}, {"eV": -0.48, "spin": "down", "filling": 1.0, "share_on_the_near_atoms": 0.81, "largest_shares": {"S22": 0.32, "S21": 0.3}}, {"eV": 0.3, "spin": "down", "filling": 0.0, "share_on_the_near_atoms": 0.74, "largest_shares": {"Mo9": 0.16, "Mo23": 0.13, "Mo6": 0.09, "Mo35": 0.08}}, {"eV": 0.39, "spin": "down", "filling": 0.0, "share_on_the_near_atoms": 0.86, "largest_shares": {"S11": 0.34, "S10": 0.33}}, {"eV": 0.5, "spin": "up", "filling": 0.0, "share_on_the_near_atoms": 0.78, "largest_shares": {"Mo23": 0.23, "Mo35": 0.17, "Mo17": 0.05, "S21": 0.05}}], "included_correction_for_periodic_images_eV": 0.05, "near_atoms_angstrom": {"S11": [0.65, -1.39], "S10": [-1.08, 0.64, 1.5], "S8": [0.58, -1.82, -0.95], "S7": [0.58, -1.85, 1.12], "Mo9": [-2.69, -0.29, 0.05], "Mo23": [-1.1, 2.49, 0.06], "S22": [2.29, 0.68, -1.48], "S21": [2.3, 0.67, 1.61], "Mo35": [2.27, 2.42, 0.08], "Mo6": [-1.1, -3.17, 0.06], "S25": [0.59, 3.31, -1.44], "S3": [-2.61, -2.14, -1.49], "S24": [0.58, 3.3, 1.58], "S2": [-2.62, -2.13, 1.6], "Mo32": [3.82, -0.28, 0.05], "Mo17": [2.27, -3.17, 0.06], "S5": [-4.21, 0.62, -1.52], "S14": [-2.63, 3.38, -1.51], "S19": [3.77, -2.13, -1.49], "S18": [3.78, -2.13, 1.6], "S28": [-1.0, -4.93, -1.5], "S27": [-1.01, -4.93, 1.62], "S40": [2.18, -4.93, -1.5], "S39": [2.2, -4.93, 1.63]}}, "higher_forms_without_the_electronic_search": {"HSE06": [{"eV_higher": 0.01, "net_spin_moment_mu_B": 1, "new_bonds_angstrom": {"S7–S8": 2.06}}], "r²SCAN": [{"eV_higher": 0.01, "net_spin_moment_mu_B": 3, "new_bonds_angstrom": {"S7–S8": 2.09}}, {"eV_higher": 0.05, "net_spin_moment_mu_B": 1, "new_bonds_angstrom": {"S7–S8": 2.03}}, {"eV_higher": 0.12, "net_spin_moment_mu_B": 1}, {"eV_higher": 0.23, "net_spin_moment_mu_B": 1, "new_bonds_angstrom": {"S21–S22": 2.07}}]}}, {"charge": "0", "formation_energy_eV": {"HSE06": 7.81, "HISS": 7.84, "r²SCAN": 7.54}, "in_HSE06": {"net_spin_moment_mu_B": 2, "atoms": [{"atom": "S7", "bonds_angstrom": {"S8": 2.053, "Mo17": 2.385, "Mo6": 2.387}, "bond_angles_degrees": [64.6, 64.6, 88.7], "iao_charge": 0.09, "iao_charge_in_the_clean_stack": -0.17}, {"atom": "S22", "bonds_angstrom": {"Mo32": 2.329, "Mo35": 2.373}, "bond_angles_degrees": [82.6], "iao_charge": -0.34, "iao_charge_in_the_clean_stack": -0.21}, {"atom": "S8", "bonds_angstrom": {"S7": 2.053, "Mo17": 2.388, "Mo6": 2.39}, "bond_angles_degrees": [64.5, 64.5, 88.6], "iao_charge": 0.03, "iao_charge_in_the_clean_stack": -0.21}, {"atom": "S11", "bonds_angstrom": {"Mo23": 2.307, "Mo9": 2.38}, "bond_angles_degrees": [82.7], "iao_charge": -0.32, "iao_charge_in_the_clean_stack": -0.2}, {"atom": "S10", "bonds_angstrom": {"Mo9": 2.338, "Mo23": 2.361}, "bond_angles_degrees": [82.4], "iao_charge": -0.34, "iao_charge_in_the_clean_stack": -0.19}, {"atom": "S21", "bonds_angstrom": {"Mo35": 2.293, "Mo32": 2.398}, "bond_angles_degrees": [82.8], "iao_charge": -0.3, "iao_charge_in_the_clean_stack": -0.2}, {"atom": "Mo6", "bonds_angstrom": {"S27": 2.361, "S28": 2.362, "S7": 2.387, "S3": 2.388, "S8": 2.39, "S2": 2.407}, "iao_charge": 0.43, "iao_charge_in_the_clean_stack": 0.41}, {"atom": "Mo17", "bonds_angstrom": {"S40": 2.362, "S39": 2.364, "S18": 2.385, "S7": 2.385, "S8": 2.388, "S19": 2.401}, "iao_charge": 0.43, "iao_charge_in_the_clean_stack": 0.41}], "distances_across_the_defect_angstrom": {"S7–S8": 2.05, "S7–S21": 3.03, "S8–S11": 3.06, "S22–S8": 3.09, "S7–S10": 3.09, "S22–S21": 3.1}, "new_bonds_angstrom": {"S7–S8": 2.05}, "largest_move_of_a_host_atom_angstrom": {"within 5 Å": 1.63, "beyond": 1.46}, "hirshfeld_spins": {"Mo6": 0.59, "Mo17": 0.57, "Mo32": 0.22, "Mo9": 0.2}, "hyperfine_couplings_MHz": [{"atom": "Mo6", "isotope": "Mo-95", "isotropic": 26.2, "principal_values": [10.4, 26.4, 41.9]}, {"atom": "Mo17", "isotope": "Mo-95", "isotropic": 25.2, "principal_values": [10.2, 25.3, 40.2]}, {"atom": "Mo32", "isotope": "Mo-95", "isotropic": 11.2, "principal_values": [4.2, 11.6, 17.9]}, {"atom": "Mo9", "isotope": "Mo-95", "isotropic": 9.5, "principal_values": [2.8, 10.3, 15.2]}], "localised_orbitals": [{"eV": 0.06, "spin": "up", "filling": 1.0, "share_on_the_near_atoms": 0.54, "largest_shares": {"S10": 0.09, "Mo6": 0.09, "Mo17": 0.08, "Mo32": 0.07}}, {"eV": 0.2, "spin": "up", "filling": 1.0, "share_on_the_near_atoms": 0.67, "largest_shares": {"Mo6": 0.14, "S10": 0.14, "Mo17": 0.08, "S21": 0.08}}, {"eV": 0.24, "spin": "up", "filling": 1.0, "share_on_the_near_atoms": 0.66, "largest_shares": {"S22": 0.2, "S11": 0.11, "S10": 0.1, "Mo17": 0.1}}, {"eV": 0.29, "spin": "down", "filling": 1.0, "share_on_the_near_atoms": 0.79, "largest_shares": {"S10": 0.2, "S22": 0.19, "S11": 0.14, "S21": 0.13}}, {"eV": 1.09, "spin": "down", "filling": 0.0, "share_on_the_near_atoms": 0.7, "largest_shares": {"Mo9": 0.12, "Mo32": 0.11, "Mo35": 0.09, "Mo23": 0.09}}, {"eV": 1.3, "spin": "up", "filling": 0.0, "share_on_the_near_atoms": 0.75, "largest_shares": {"Mo23": 0.18, "Mo35": 0.18, "S21": 0.06, "Mo6": 0.06}}, {"eV": 1.49, "spin": "down", "filling": 0.0, "share_on_the_near_atoms": 0.6, "largest_shares": {"Mo17": 0.16, "Mo6": 0.14, "Mo32": 0.1, "Mo9": 0.09}}], "included_correction_for_periodic_images_eV": 0.0, "near_atoms_angstrom": {"S11": [-0.8, 0.48, -1.48], "S10": [-0.86, 0.47, 1.63], "Mo23": [-0.78, 2.21, 0.04], "Mo9": [-2.34, -0.46, 0.07], "S7": [0.92, -1.99, 1.03], "S8": [0.9, -2.03, -1.02], "S21": [2.61, 0.47, 1.54], "S22": [2.65, 0.47, -1.56], "Mo35": [2.59, 2.21, 0.05], "Mo6": [-0.76, -3.38, 0.05], "S25": [0.9, 3.07, -1.46], "S24": [0.9, 3.07, 1.55], "S3": [-2.27, -2.32, -1.47], "S2": [-2.28, -2.33, 1.59], "Mo32": [4.14, -0.48, -0.04], "S5": [-3.88, 0.42, -1.51], "S14": [-2.31, 3.18, -1.5], "Mo17": [2.58, -3.37, 0.01], "S18": [4.08, -2.31, 1.53], "S19": [4.09, -2.35, -1.55], "S28": [-0.68, -5.15, -1.51], "S27": [-0.67, -5.15, 1.61], "S40": [2.48, -5.15, -1.54], "S39": [2.5, -5.13, 1.59]}}, "higher_forms_without_the_electronic_search": {"HSE06": [{"eV_higher": 0.08, "net_spin_moment_mu_B": 2, "new_bonds_angstrom": {"S21–S22": 2.05}}, {"eV_higher": 0.14, "net_spin_moment_mu_B": 2, "new_bonds_angstrom": {"S10–S11": 2.05}}, {"eV_higher": 0.16, "net_spin_moment_mu_B": 0, "new_bonds_angstrom": {"S7–S8": 2.01}}], "r²SCAN": [{"eV_higher": 0.01, "net_spin_moment_mu_B": 2, "new_bonds_angstrom": {"S7–S8": 2.08}}, {"eV_higher": 0.04, "net_spin_moment_mu_B": 2, "new_bonds_angstrom": {"S7–S8": 2.08}}]}}, {"charge": "−1", "formation_energy_eV": {"HSE06": 8.64, "HISS": 8.7, "r²SCAN": 8.23}, "in_HSE06": {"net_spin_moment_mu_B": 1, "atoms": [{"atom": "S7", "bonds_angstrom": {"Mo17": 2.353, "Mo6": 2.353}, "bond_angles_degrees": [84.0], "iao_charge": -0.35, "iao_charge_in_the_clean_stack": -0.17}, {"atom": "S22", "bonds_angstrom": {"Mo32": 2.337, "Mo35": 2.355}, "bond_angles_degrees": [83.0], "iao_charge": -0.35, "iao_charge_in_the_clean_stack": -0.21}, {"atom": "S8", "bonds_angstrom": {"Mo17": 2.336, "Mo6": 2.354}, "bond_angles_degrees": [84.3], "iao_charge": -0.33, "iao_charge_in_the_clean_stack": -0.21}, {"atom": "S11", "bonds_angstrom": {"S10": 2.026, "Mo9": 2.393, "Mo23": 2.395}, "bond_angles_degrees": [64.9, 65.0, 88.7], "iao_charge": 0.05, "iao_charge_in_the_clean_stack": -0.2}, {"atom": "S10", "bonds_angstrom": {"S11": 2.026, "Mo23": 2.393, "Mo9": 2.395}, "bond_angles_degrees": [64.9, 65.0, 88.7], "iao_charge": 0.06, "iao_charge_in_the_clean_stack": -0.19}, {"atom": "S21", "bonds_angstrom": {"Mo35": 2.334, "Mo32": 2.351}, "bond_angles_degrees": [83.1], "iao_charge": -0.33, "iao_charge_in_the_clean_stack": -0.2}, {"atom": "Mo23", "bonds_angstrom": {"S13": 2.364, "S14": 2.365, "S24": 2.391, "S10": 2.393, "S11": 2.395, "S25": 2.395}, "iao_charge": 0.4, "iao_charge_in_the_clean_stack": 0.41}, {"atom": "Mo9", "bonds_angstrom": {"S4": 2.357, "S5": 2.364, "S2": 2.382, "S3": 2.386, "S11": 2.393, "S10": 2.395}, "iao_charge": 0.39, "iao_charge_in_the_clean_stack": 0.41}], "distances_across_the_defect_angstrom": {"S11–S10": 2.03, "S8–S11": 2.98, "S7–S10": 2.99, "S22–S11": 3.01, "S10–S21": 3.03, "S7–S8": 3.03}, "new_bonds_angstrom": {"S10–S11": 2.03}, "largest_move_of_a_host_atom_angstrom": {"within 5 Å": 1.41, "beyond": 1.6}, "hirshfeld_spins": {"Mo23": 0.57, "Mo9": 0.49, "Mo17": -0.19, "Mo32": -0.18}, "hyperfine_couplings_MHz": [{"atom": "Mo23", "isotope": "Mo-95", "isotropic": 51.6, "principal_values": [19.2, 52.3, 83.1]}, {"atom": "Mo9", "isotope": "Mo-95", "isotropic": 43.2, "principal_values": [14.2, 43.8, 71.5]}, {"atom": "Mo32", "isotope": "Mo-95", "isotropic": -21.1, "principal_values": [-30.6, -18.8, -13.8]}, {"atom": "Mo17", "isotope": "Mo-95", "isotropic": -20.3, "principal_values": [-30.5, -17.9, -12.4]}], "localised_orbitals": [{"eV": 0.27, "spin": "up", "filling": 1.0, "largest_shares": {"S22": 0.23, "S21": 0.21, "S8": 0.11, "S7": 0.08}}, {"eV": 0.39, "spin": "up", "filling": 1.0, "share_on_the_near_atoms": 0.72, "largest_shares": {"Mo9": 0.17, "Mo23": 0.15, "Mo6": 0.07, "S21": 0.06}}, {"eV": 0.4, "spin": "down", "filling": 1.0, "share_on_the_near_atoms": 0.79, "largest_shares": {"S22": 0.25, "S21": 0.22, "S8": 0.13, "S7": 0.09}}, {"eV": 0.57, "spin": "down", "filling": 1.0, "share_on_the_near_atoms": 0.72, "largest_shares": {"Mo6": 0.13, "Mo35": 0.11, "Mo17": 0.1, "Mo32": 0.09}}, {"eV": 1.42, "spin": "down", "filling": 0.0, "largest_shares": {"Mo9": 0.12, "Mo6": 0.11, "Mo35": 0.1, "Mo23": 0.09}}, {"eV": 1.57, "spin": "up", "filling": 0.0, "share_on_the_near_atoms": 0.78, "largest_shares": {"Mo32": 0.21, "Mo17": 0.19, "Mo9": 0.05, "Mo35": 0.04}}, {"eV": 1.63, "spin": "down", "filling": 0.0, "share_on_the_near_atoms": 0.75, "largest_shares": {"Mo23": 0.13, "Mo17": 0.12, "Mo32": 0.08, "Mo9": 0.08}}], "included_correction_for_periodic_images_eV": -0.05, "near_atoms_angstrom": {"S11": [-1.14, 0.8, -1.02], "S10": [-1.22, 0.84, 1.0], "S7": [0.04, -1.84, 1.41], "S8": [0.03, -1.88, -1.62], "S21": [1.77, 1.11, 1.44], "S22": [1.79, 1.12, -1.64], "Mo6": [-1.54, -2.73, -0.09], "Mo17": [1.61, -2.7, -0.12], "Mo9": [-3.21, 0.05, -0.07], "Mo32": [3.27, 0.17, -0.11], "Mo23": [-1.54, 2.95, -0.07], "Mo35": [1.75, 2.88, -0.08], "S2": [-3.11, -1.77, 1.46], "S3": [-3.1, -1.76, -1.63], "S24": [0.11, 3.75, 1.46], "S25": [0.1, 3.73, -1.62], "S4": [-4.69, 1.02, 1.48], "S5": [-4.68, 1.02, -1.65], "S13": [-3.12, 3.76, 1.5], "S14": [-3.11, 3.75, -1.65]}}, "change of HSE06's formation energy in a cell of twice the area, eV": 0.09, "higher_forms_without_the_electronic_search": {"HSE06": [{"eV_higher": 0.04, "net_spin_moment_mu_B": 1, "new_bonds_angstrom": {"S7–S8": 2.03}}, {"eV_higher": 0.09, "net_spin_moment_mu_B": 1, "new_bonds_angstrom": {"S21–S22": 2.03}}, {"eV_higher": 0.38, "net_spin_moment_mu_B": 1}], "r²SCAN": [{"eV_higher": 0.04, "net_spin_moment_mu_B": 1, "new_bonds_angstrom": {"S21–S22": 2.04}}, {"eV_higher": 0.08, "net_spin_moment_mu_B": 1, "new_bonds_angstrom": {"S7–S8": 2.04}}, {"eV_higher": 0.09, "net_spin_moment_mu_B": 3}, {"eV_higher": 2.04, "net_spin_moment_mu_B": 1, "new_bonds_angstrom": {"S10–Mo35": 2.48, "S11–Mo35": 2.5}, "broken_bonds_angstrom": {"Mo35–S36": 3.72, "Mo35–S37": 4.02}}]}}, {"charge": "−2", "formation_energy_eV": {"HSE06": 10.16, "HISS": 10.29, "r²SCAN": 9.46}, "in_HSE06": {"net_spin_moment_mu_B": 0, "atoms": [{"atom": "S7", "bonds_angstrom": {"Mo17": 2.338, "Mo6": 2.379}, "bond_angles_degrees": [84.3], "iao_charge": -0.38, "iao_charge_in_the_clean_stack": -0.17}, {"atom": "S22", "bonds_angstrom": {"Mo32": 2.317, "Mo35": 2.379}, "bond_angles_degrees": [83.4], "iao_charge": -0.38, "iao_charge_in_the_clean_stack": -0.21}, {"atom": "S8", "bonds_angstrom": {"Mo17": 2.307, "Mo6": 2.385}, "bond_angles_degrees": [84.9], "iao_charge": -0.35, "iao_charge_in_the_clean_stack": -0.21}, {"atom": "S11", "bonds_angstrom": {"S10": 2.022, "Mo9": 2.393, "Mo23": 2.393}, "bond_angles_degrees": [65.0, 65.1, 90.1], "iao_charge": 0.05, "iao_charge_in_the_clean_stack": -0.2}, {"atom": "S10", "bonds_angstrom": {"S11": 2.022, "Mo23": 2.395, "Mo9": 2.397}, "bond_angles_degrees": [64.9, 65.0, 90.0], "iao_charge": 0.05, "iao_charge_in_the_clean_stack": -0.19}, {"atom": "S21", "bonds_angstrom": {"Mo32": 2.315, "Mo35": 2.372}, "bond_angles_degrees": [83.6], "iao_charge": -0.35, "iao_charge_in_the_clean_stack": -0.2}], "distances_across_the_defect_angstrom": {"S11–S10": 2.02, "S8–S11": 2.94, "S7–S10": 2.95, "S22–S11": 2.98, "S10–S21": 2.99, "S7–S8": 3.02}, "new_bonds_angstrom": {"S10–S11": 2.02}, "largest_move_of_a_host_atom_angstrom": {"within 5 Å": 1.51, "beyond": 1.65}, "hirshfeld_spins": {"Mo23": 0.17, "Mo9": -0.11, "Mo35": -0.11, "Mo32": -0.09}, "localised_orbitals": [{"eV": 1.18, "spin": "down", "filling": 1.0, "share_on_the_near_atoms": 0.69, "largest_shares": {"Mo9": 0.15, "Mo6": 0.12, "Mo35": 0.1, "Mo23": 0.08}}, {"eV": 1.18, "spin": "up", "filling": 1.0, "share_on_the_near_atoms": 0.68, "largest_shares": {"Mo23": 0.14, "Mo6": 0.11, "Mo35": 0.11, "Mo9": 0.1}}, {"eV": 1.41, "spin": "up", "filling": 1.0, "largest_shares": {"Mo23": 0.15, "Mo9": 0.13, "Mo6": 0.1, "Mo35": 0.06}}, {"eV": 1.44, "spin": "down", "filling": 1.0, "largest_shares": {"Mo23": 0.14, "Mo9": 0.12, "Mo35": 0.12, "Mo32": 0.06}}, {"eV": 2.45, "spin": "down", "filling": 0.0, "largest_shares": {"Mo17": 0.18, "Mo32": 0.17, "Mo23": 0.08, "S21": 0.07}}, {"eV": 2.45, "spin": "up", "filling": 0.0, "largest_shares": {"Mo17": 0.18, "Mo32": 0.18, "S8": 0.08, "Mo9": 0.07}}], "included_correction_for_periodic_images_eV": 0.12, "near_atoms_angstrom": {"S10": [-1.1, 0.91, 0.93], "S11": [0.88, -1.09], "S7": [0.09, -1.75, 1.38], "S8": [0.08, -1.77, -1.65], "S21": [1.83, 1.2, 1.39], "S22": [1.84, 1.22, -1.67], "Mo6": [-1.54, -2.62, -0.12], "Mo17": [1.63, -2.62, -0.16], "Mo9": [-3.11, 0.1, -0.11], "Mo23": [-1.41, 3.04, -0.12], "Mo32": [3.34, 0.33, -0.14], "Mo35": [1.76, 3.03, -0.13], "S2": [-3.08, -1.68, 1.44], "S3": [-3.07, -1.67, -1.68], "S24": [0.17, 3.87, 1.43], "S25": [0.16, 3.85, -1.69], "S5": [-4.59, 1.11, -1.67], "S14": [-3.03, 3.83, -1.67]}}, "change of HSE06's formation energy in a cell of twice the area, eV": 0.14, "higher_forms_without_the_electronic_search": {"HSE06": [{"eV_higher": 0.06, "net_spin_moment_mu_B": 0, "new_bonds_angstrom": {"S21–S22": 2.02}}, {"eV_higher": 0.1, "net_spin_moment_mu_B": 0, "new_bonds_angstrom": {"S7–S8": 2.02}}, {"eV_higher": 0.23, "net_spin_moment_mu_B": 0}, {"eV_higher": 0.31, "net_spin_moment_mu_B": 2}], "r²SCAN": [{"eV_higher": 0.07, "net_spin_moment_mu_B": 2}, {"eV_higher": 0.11, "net_spin_moment_mu_B": 0}, {"eV_higher": 0.19, "net_spin_moment_mu_B": 0, "new_bonds_angstrom": {"S10–S11": 2.04}}, {"eV_higher": 0.25, "net_spin_moment_mu_B": 0, "new_bonds_angstrom": {"S7–S8": 2.04}}, {"eV_higher": 0.69, "net_spin_moment_mu_B": 0, "new_bonds_angstrom": {"S7–S8": 2.03}}]}}], "to_add_to_HSE06's_formation_energies_eV": {"with Mo from monolayer MoS₂ that is in equilibrium with the element S": -2.9}, "HSE06's levels beyond that range, without the electronic search, eV": {"+2/+1": -0.6, "−2/−3": 2.58, "−2/−4": 3.09}, "charges_tried_and_not_held": {"r²SCAN": {"+4": "a hole lay in the stack's own filled states, wholly or in part"}}, "agreement_of_the_functionals": {"formation_energies_of_one_sign": "4 of 4"}, "run_times": ["r²SCAN relaxation in our DFT code (183 atoms): 63 s on 16 vCPUs (AMD EPYC).", "search of the defect's forms with the learned potential PET-MAD, 2 runs (182 atoms): 105 to 189 s each on 16 vCPUs (Intel Xeon).", "r²SCAN single point with a search for lower states in our DFT code (183 atoms): 199 s on 16 vCPUs (AMD EPYC).", "r²SCAN rough single points on the proposed forms in our DFT code, 4 runs (182 atoms): 70 to 113 s each on 16 vCPUs (AMD EPYC 9755, Intel Xeon Platinum 8488C).", "r²SCAN relaxation in our DFT code, 100 runs (182 to 183 atoms): 13 to 49 s each on one H100.", "relaxations with a learned potential, and not DFT, 12 runs (182 atoms): 6 to 22 s each on one shared H100.", "r²SCAN single point with a search for lower states in our DFT code, 6 runs (182 atoms): 15 to 31 s each on one H100.", "HSE06 relaxation in our DFT code (183 atoms): 453 s on 16 vCPUs (AMD EPYC).", "HSE06 single point with a search for lower states in our DFT code (183 atoms): 909 s on 16 vCPUs (AMD EPYC).", "HSE06 relaxation in our DFT code, 24 runs (182 to 365 atoms): 16 to 268 s each on one H100.", "HSE06 single point with a search for lower states in our DFT code, 10 runs (182 atoms): 48 to 202 s each on one H100.", "HISS single point with a search for lower states in our DFT code, 4 runs (182 atoms): 92 to 126 s each on one H100.", "HISS single point with a search for lower states in our DFT code (183 atoms): 1,029 s on 16 vCPUs (AMD EPYC).", "TASK single point with a search for lower states in our DFT code, 4 runs (182 atoms): 19 to 29 s each on one H100.", "TASK single point with a search for lower states in our DFT code (183 atoms): 193 s on 16 vCPUs (AMD EPYC).", "HSE06 relaxation in our DFT code (366 atoms): 61 s on one H200."]}